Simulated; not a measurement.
{"formula": "Sc2SiO5", "space_group": "C2/c", "property": "elastic stiffness", "method": {"name": "r²SCAN, from the stresses under strains of about 1% with the atoms relaxed, at 0 K", "program": "dft", "known_error": "In our tests of r²SCAN on semiconductors and insulators without moments, the bulk modulus was typically 6% from the measured one (167 crystals), and the shear modulus 4%, mostly too high (57)."}, "notes": ["The constants are the independent ones, in Voigt's notation, with x along a and y in the plane of a and b.", "The first three moduli are a polycrystal's, as Hill's means of Reuss's and Voigt's bounds, and they give the sound speeds and the Debye temperature. The hydrostatic bulk modulus is a single crystal's, in the limit of zero pressure. The minimum conductivity is Cahill's estimate of what vibrations alone would carry in the same solid fully disordered, at high temperature, and isn't the crystal's.", "An elastically stable crystal can still have unstable vibrations.", "The remaining notes are on the crystal's structure and ground state.", "The gap in r²SCAN is typically 20 to 30% too narrow, by our tests."], "values": {"bulk_modulus_GPa": 134, "shear_modulus_GPa": 69.5, "young_modulus_GPa": 178, "poisson_ratio": 0.28, "elastically_stable": true, "elastic_constants_GPa": {"C11": 275, "C12": 106, "C13": 112, "C22": 273, "C23": 64.2, "C33": 161, "C44": 75.4, "C55": 85.7, "C66": 62.3, "C15": -16.6, "C25": -2.1, "C35": 13.8, "C46": 10.3}, "density_g_per_cm3": 3.51, "hydrostatic_bulk_modulus_GPa": 128, "bulk_modulus_bounds_GPa": [128, 141], "shear_modulus_bounds_GPa": [66.0, 73.1], "universal_anisotropy_index": 0.65, "bulk_over_shear_modulus": 1.93, "young_moduli_along_x_y_z_GPa": [175, 228, 108], "linear_compressibilities_along_x_y_z_per_TPa": [0.77, 2.22, 4.85], "longitudinal_sound_speed_km_per_s": 8.05, "transverse_sound_speed_km_per_s": 4.45, "mean_sound_speed_km_per_s": 4.96, "debye_temperature_K": 650, "minimum_lattice_thermal_conductivity_W_per_m_K": 1.8}, "measured": ["Measured: density 3.49 g/cm³."], "structure": {"cell": {"a": 13.664, "b": 6.426, "c": 9.966, "beta": 121.01}, "sites": [["Sc", "8f", 0.0452, 0.2455, 0.4872], ["Sc", "8f", 0.1409, 0.1172, 0.8445], ["Si", "8f", 0.1812, 0.4024, 0.309], ["O", "8f", 0.0137, 0.0956, 0.8927], ["O", "8f", 0.0814, 0.4718, 0.1346], ["O", "8f", 0.1294, 0.2046, 0.3549], ["O", "8f", 0.2021, 0.156, 0.6878], ["O", "8f", 0.2025, 0.4164, 0.934]], "relaxed_in": "r²SCAN", "starting_structure": "a calculated one from the Materials Project"}, "ground_state": {"method": "r²SCAN", "program": "dft", "energy_above_hull_meV_per_atom": 15, "magnetic_order": "none"}, "run_times": {"this_property": ["r²SCAN relaxation in a fixed cell for the elastic constants, 9 runs (32 atoms, 60 k-points): from 14 s (3 steps) to 38 s (5 steps) on 16 vCPUs (AMD EPYC), summing to 4.2 min."]}}